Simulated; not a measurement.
{"formula": "La2TeF4", "space_group": "R-3m", "property": "infrared spectrum", "method": {"name": "r²SCAN, from the harmonic vibrations at Γ and the Born charges", "program": "dft", "known_error": "In our tests of r²SCAN on 200 measured infrared and Raman lines of 41 crystals, half of the frequencies were within 1.6% and nine in ten within 7%, soft ones worst, but no intensity was compared with a measurement."}, "notes": ["By symmetry, the optical modes are 3A1g + 3Eg, seen in Raman spectra alone; and 3A2u + 3Eu, seen in infrared spectra alone.", "Only a few kinds of bond are examined in naming a mode's motion, so it may also stretch others.", "The lines are at their harmonic, transverse frequencies. Stability away from Γ wasn't calculated. Intensities are areas, averaged over directions and for a mole of the formula as it's written. A relative one has the largest as 100, and is null where symmetry forbids the line. Brackets give the direction of the field that is absorbed. Only the main shares of the kinetic energy are given.", "The values leave out spin–orbit coupling.", "The remaining notes are on the crystal's structure and ground state.", "The gap of a halide in r²SCAN is typically 25 to 35% too narrow, by our tests.", "With spin–orbit coupling a gap in r²SCAN is usually too narrow, so it needn't be nearer the real one than the gap without."], "values": {"infrared_active_lines": 6, "strongest_line_cm-1": 168, "its_intensity_km_per_mol": 1140, "total_intensity_km_per_mol": 2748, "highest_polar_longitudinal_frequency_cm-1": 421, "lines": [{"frequency_cm-1": 75, "symmetry": "Eg", "relative_intensity": null, "raman_active": true, "kinetic_energy": "La 93%"}, {"frequency_cm-1": 90, "symmetry": "Eu (⊥ c)", "relative_intensity": 8, "raman_active": false, "kinetic_energy": "Te 73%, La 20%"}, {"frequency_cm-1": 128, "symmetry": "A2u (∥ c)", "relative_intensity": 29, "raman_active": false, "kinetic_energy": "Te 55%, La 38%"}, {"frequency_cm-1": 146, "symmetry": "A1g", "relative_intensity": null, "raman_active": true, "kinetic_energy": "La 61%, F 39%"}, {"frequency_cm-1": 168, "symmetry": "Eu (⊥ c)", "relative_intensity": 100, "raman_active": false, "kinetic_energy": "F 80%, La 20%", "motion": "stretches La–F"}, {"frequency_cm-1": 178, "symmetry": "A2u (∥ c)", "relative_intensity": 6, "raman_active": false, "kinetic_energy": "F 84%, Te 15%"}, {"frequency_cm-1": 225, "symmetry": "Eg", "relative_intensity": null, "raman_active": true, "kinetic_energy": "F 95%", "motion": "stretches La–F"}, {"frequency_cm-1": 244, "symmetry": "A1g", "relative_intensity": null, "raman_active": true, "kinetic_energy": "F 61%, La 39%"}, {"frequency_cm-1": 294, "symmetry": "A1g", "relative_intensity": null, "raman_active": true, "kinetic_energy": "F 100%", "motion": "stretches La–F"}, {"frequency_cm-1": 299, "symmetry": "A2u (∥ c)", "relative_intensity": 63, "raman_active": false, "kinetic_energy": "F 93%", "motion": "stretches La–F"}, {"frequency_cm-1": 333, "symmetry": "Eu (⊥ c)", "relative_intensity": 35, "raman_active": false, "kinetic_energy": "F 98%", "motion": "stretches La–F"}, {"frequency_cm-1": 340, "symmetry": "Eg", "relative_intensity": null, "raman_active": true, "kinetic_energy": "F 98%", "motion": "stretches La–F"}]}, "structure": {"cell": {"a": 4.229, "c": 24.536}, "sites": [["La", "6c", 0, 0, 0.2384], ["Te", "3a", 0, 0, 0], ["F", "6c", 0, 0, 0.1396], ["F", "6c", 0, 0, 0.4356]], "relaxed_in": "r²SCAN", "starting_structure": "a calculated one from the Alexandria database"}, "ground_state": {"method": "r²SCAN", "program": "dft", "energy_above_hull_meV_per_atom": 0, "magnetic_order": "none"}, "notes_on_the_results": {"notes": ["The Born charges, as means over directions and each element's atoms, are 4.30 for La, −2.04 for Te and −1.64 for F. A line's dipole needn't follow from the mean Born charges, since their principal values run from −2.62 to −0.98 for F."]}, "run_times": {"this_property": ["r²SCAN DFPT Γ-point phonons, permittivity and Born charges with their ground state (7 atoms, 196 k-points, further k-points of its own for the field's response): 25 s on 16 vCPUs (AMD EPYC)."]}}